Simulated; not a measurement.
{"formula": "AgTaO3", "space_group": "P4/mbm", "property": "relaxed structure and formation energy", "method": {"name": "r²SCAN", "program": "dft", "known_error": "On oxides and halides in our tests, it missed measured formation enthalpies by 0.07 eV per atom and volumes by 1% on average. Its competing phases and elements may have used any of our builds. Put on one zero, their energies agreed within 0.13 meV per atom in nine of ten, but about one magnetic run in fifty ended in another state."}, "notes": ["A learned potential took the relaxation's first steps, and DFT finished it. No distortion of lower symmetry was looked for, except any that an order of spins or orbitals brings, so the crystal may be unstable against one.", "The values with spin–orbit coupling rest on a further run, with no atom moved. All the others leave it out.", "The hull is built from a list of measured and predicted phases of these elements, in the same method. Most of those were relaxed by a learned potential and then loosely by DFT, which in a few left the potential's cell as it was.", "In our tests the cohesive energies of 22 transition metals missed by 0.4 eV per atom on average, and a compound carries its elements' errors in proportion.", "A label such as O1 counts that element's sites, in the structure's order.", "The formation energy is relative to fcc Ag, bcc Ta and O₂ molecules.", "r²SCAN puts Cu's and Ag's filled d levels too high, so such a compound's gap is typically 0.8 to 1.5 eV too narrow, and can close."], "values": {"formation_energy_eV_per_atom": -2.228, "energy_above_hull_meV_per_atom": 2, "cohesive_energy_eV_per_atom": 6.1, "band_gap_eV": 2.09, "gap_is_direct": true, "least_direct_gap_eV": 2.09, "density_g_per_cm3": 9.21, "volume_Å3_per_atom": 12.15, "magnetic_order": "none", "formation_energy_with_spin_orbit_eV_per_atom": -2.223, "band_gap_with_spin_orbit_eV": 2.02, "least_direct_gap_with_spin_orbit_eV": 2.02, "dimensions_of_bonding": 3, "is_polar": false, "nearest_neighbours_Å": {"Ta–O": 1.98, "Ag–O": 2.55}, "neighbours": {"Ag": "12 O (4 at 2.55, 4 at 2.77 and 4 at 3.05 Å) [distorted AgO₁₂ cuboctahedron]", "Ta": "6 O (2 at 1.98 and 4 at 1.99 Å) [TaO₆ octahedron]", "O1": "2 Ta at 1.98 Å (180° apart) and 4 Ag at 2.77 Å", "O2": "2 Ta at 1.99 Å (159° apart) and 4 Ag (2 at 2.55 and 2 at 3.05 Å)"}, "shortest_distances_of_other_pairs_Å": {"Ag–Ta": 3.4, "Ag–Ag": 3.91, "Ta–Ta": 3.91}, "lowest_mixture_of_other_formulas": [{"formula": "Ag2Ta4O11", "space_group": "R-3c", "share_of_atoms": 0.85, "formation_energy_eV_per_atom": -2.598, "structure_is_from": "the Materials Project"}, {"formula": "Ag2O", "space_group": "Pn-3m", "share_of_atoms": 0.15, "formation_energy_eV_per_atom": -0.148, "structure_is_from": "the Materials Project"}], "energy_above_that_mixture_meV_per_atom": 2}, "measured": ["Measured on AgTaO3 (perovskite type): density 9.244 g/cm³ (X-ray cell volume).", "Measured on TaAgO3 (R3c): volume 12.10 Å³/atom (diffraction)."], "structure": {"cell": {"a": 5.537, "c": 3.964}, "sites": [["Ag", "2c", 0, 0.5, 0.5], ["Ta", "2a", 0, 0, 0], ["O", "2b", 0, 0, 0.5], ["O", "4g", 0.2044, 0.7044, 0]], "relaxed_in": "r²SCAN", "before_relaxation": {"source": "a calculated one from the Open Quantum Materials Database", "space_group": "P4/mbm", "cell": {"a": 5.542, "c": 3.973}, "sites": [["Ag", "2c", 0, 0.5, 0.5], ["Ta", "2a", 0, 0, 0], ["O", "2b", 0, 0, 0.5], ["O", "4g", 0.1983, 0.6983, 0]]}}, "notes_on_the_results": {"notes": ["Through its 12 O, Ag shares faces with 6 Ag and 8 Ta, and corners with 12 Ag. Through its 6 O, Ta shares faces with 8 Ag, and corners with 6 Ta (Ta–O–Ta 159 to 180°).", "Another structure of this formula, one from the Materials Project in space group R-3c, lies 3 meV per atom below the crystal, which counts as a tie, and has nearly the same volume.", "No moments survive from a start with parallel spins.", "The band gap is direct, at M."]}, "run_times": {"relaxation_and_ground_state": ["r²SCAN single point, 3 runs (10 atoms): from 5 s (72 k-points, spin-polarised) to 8 s (300 k-points) on 4 vCPUs (AMD EPYC), summing to 18 s.", "r²SCAN relaxation (10 atoms, 72 k-points, 5 steps): 5 s on 4 vCPUs (AMD EPYC).", "r²SCAN single point with band energies, 2 runs (10 atoms, 72 k-points): 5 s (bands at 59 k-points) and 6 s (bands at 10 k-points) on 4 vCPUs (AMD EPYC).", "r²SCAN+SOC single point with band energies (10 atoms, 48 k-points, bands at 10 k-points): 8 s on 4 vCPUs (AMD EPYC).", "Together these used 2.8 vCPU-minutes."]}}